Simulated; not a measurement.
{"formula": "BaAuInAl2", "space_group": "I4mm", "property": "relaxed structure and formation energy", "method": {"name": "r²SCAN", "program": "our DFT code", "known_error": "On alloys and other crystals with few anions or none in our tests, it missed measured formation enthalpies by 0.05 eV per atom and volumes by 1.5% on average. Its competing phases and elements may have used any of our builds. Put on one zero, their energies agreed within 0.13 meV per atom in nine of ten, but about one magnetic run in fifty ended in another state."}, "notes": ["A learned potential took the relaxation's first steps, and DFT finished it. No distortion of lower symmetry was looked for, except any that an order of spins or orbitals brings, so the crystal may be unstable against one.", "The values with spin–orbit coupling rest on a further run, with no atom moved. All the others leave it out. In our tests on six compounds, our DFT code and VASP differed by 0.01 eV per atom on average in the coupling's effect on the formation energy.", "The hull is built from a list of measured and predicted phases of these elements, in the same method. Most of those were relaxed by a learned potential and then loosely by DFT, which in a few left the potential's cell as it was.", "In our tests the cohesive energies of 22 transition metals missed by 0.4 eV per atom on average, and a compound carries its elements' errors in proportion.", "The states at the Fermi level are averaged over about 0.1 eV.", "The formation energy is relative to bcc Ba, fcc Au, tetragonal In and fcc Al.", "Our list of phases has no other structure of this formula, so none was compared."], "values": {"formation_energy_eV_per_atom": -0.543, "energy_above_hull_meV_per_atom": 41, "cohesive_energy_eV_per_atom": 3.55, "band_gap_eV": 0.0, "states_at_fermi_level_per_eV_per_atom": 0.38, "unenhanced_sommerfeld_coefficient_mJ_per_K2_per_mol_of_atoms": 0.9, "density_g_per_cm3": 6.82, "volume_Å3_per_atom": 24.51, "magnetic_order": "none", "formation_energy_with_spin_orbit_eV_per_atom": -0.561, "band_gap_with_spin_orbit_eV": 0.0, "states_at_fermi_level_with_spin_orbit_per_eV_per_atom": 0.39, "dimensions_of_bonding": 3, "is_polar": true, "nearest_neighbours_Å": {"Au–Al": 2.6, "In–Al": 2.85, "Ba–In": 3.49}, "neighbours": {"Ba": "4 In at 3.49 Å, 4 Au at 3.60 Å and 8 Al (4 at 3.64 and 4 at 3.80 Å)", "Au": "4 Al at 2.60 Å, 1 In at 2.91 Å and 4 Ba at 3.60 Å", "In": "4 Al at 2.85 Å, 1 Au at 2.91 Å and 4 Ba at 3.49 Å", "Al": "2 Au at 2.60 Å, 2 In at 2.85 Å, 4 Al at 3.23 Å and 4 Ba (2 at 3.64 and 2 at 3.80 Å) [distorted cuboctahedron]"}, "lowest_mixture_of_other_formulas": [{"formula": "BaAu2Al4", "space_group": "Pnma", "share_of_atoms": 0.7, "formation_energy_eV_per_atom": -0.553, "structure_is_from": "Alexandria"}, {"formula": "BaIn2", "space_group": "Imma", "share_of_atoms": 0.3, "formation_energy_eV_per_atom": -0.655, "structure_is_from": "the Materials Project"}], "energy_above_that_mixture_meV_per_atom": 41}, "structure": {"cell": {"a": 4.566, "c": 11.759}, "sites": [["Ba", "2a", 0, 0, 0], ["Au", "2a", 0, 0, 0.3652], ["In", "2a", 0, 0, 0.6128], ["Al", "4b", 0, 0.5, 0.2585]], "relaxed_in": "r²SCAN", "before_relaxation": {"source": "a calculated one from the Open Quantum Materials Database", "space_group": "I4mm", "cell": {"a": 4.622, "c": 11.698}, "sites": [["Ba", "2a", 0, 0, 0], ["Au", "2a", 0, 0, 0.3629], ["In", "2a", 0, 0, 0.6111], ["Al", "4b", 0, 0.5, 0.2576]]}}, "notes_on_the_results": {"notes": ["No moments survive from a start with parallel spins."]}, "run_times": {"relaxation_and_ground_state": ["The learned potential PET-MAD, first guess at the structure, which DFT may not use (5 atoms): 13 s on 4 vCPUs (AMD EPYC).", "Our DFT code, r²SCAN single point, 4 runs (5 atoms): from 7 s (256 k-points, light settings) to 15 s (256 k-points, spin-polarised, light settings) on 4 vCPUs, summing to 45 s.", "Our DFT code, r²SCAN relaxation (5 atoms, 400 k-points, 5 steps): 19 s on 4 vCPUs (Intel Xeon).", "Our DFT code, r²SCAN relaxation (5 atoms, 864 k-points, 4 steps): 12 s on 16 vCPUs (AMD EPYC).", "Our DFT code, r²SCAN single point with band energies (5 atoms, 400 k-points, bands at 153 k-points): 23 s on 4 vCPUs (AMD EPYC).", "Our DFT code, r²SCAN single point with density of states (5 atoms, 147 k-points, 1,176-point k-mesh for the density of states): 18 s on 4 vCPUs (AMD EPYC).", "Our DFT code, r²SCAN+SOC single point with density of states (5 atoms, 147 k-points, 1,176-point k-mesh for the density of states): 16 s on 16 vCPUs (AMD EPYC).", "Together these used 15 vCPU-minutes."]}}